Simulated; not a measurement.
{"formula": "BaCuAs", "space_group": "I4_1md", "property": "band gap", "method": {"name": "HSE06, without phonons or spin–orbit coupling, but for the values that name the coupling", "program": "dft", "known_error": "In our tests on 80 compounds of Cu or Ag, HSE06 missed the measured gap by 0.35 eV on average, and was usually too narrow."}, "notes": ["HSE06's band edges were sought on its k-mesh, at points where the ground state's bands lie at or near their edges, and where its own levels pointed to a narrower gap. So a place that symmetry doesn't fix is usually taken from those bands, and is only rough.", "The change that spin–orbit coupling makes to the gap is from HSE06 made self-consistent with it.", "Coordinates of k are in the reciprocal axes of the conventional cell."], "caution": "The crystal's structure or ground state is in some doubt; see the notes after the results.", "values": {"band_gap_eV": 0.72, "gap_type": "indirect, but nearly direct", "valence_top_at": "near k = (0.13, 0, 0)", "conduction_bottom_at": "Γ", "least_direct_gap_eV": 0.74, "least_direct_gap_at": "Γ", "band_gap_with_spin_orbit_eV": 0.71, "least_direct_gap_with_spin_orbit_eV": 0.73}, "structure": {"cell": {"a": 4.437, "c": 14.918}, "sites": [["Ba", "4a", 0, 0, 0], ["Cu", "4a", 0, 0, 0.4145], ["As", "4a", 0, 0, 0.582]], "relaxed_in": "r²SCAN+rVV10", "starting_structure": "a calculated one from the Alexandria database"}, "ground_state": {"method": "r²SCAN+rVV10", "program": "dft", "energy_above_hull_meV_per_atom": 42, "band_gap_eV": 0.23, "magnetic_order": "none"}, "notes_on_the_results": {"notes": ["At their nearest, the two edges' k-points lie 0.19 Å⁻¹ apart.", "The remaining notes are on the crystal's structure and ground state.", "The crystal lies 42 meV per atom above another structure of this formula, one from the Materials Project in space group P6_3/mmc."]}, "run_times": {"this_property": ["HSE06 single point with band energies, 2 runs (6 atoms, 147 k-points): 26 s (bands at 3 k-points) and 28 s (bands at 4 k-points) on 16 vCPUs (Intel Xeon).", "r²SCAN+SOC single point with band energies (6 atoms, 72 k-points, with a search for the band edges over many further k-points): 15 s on 16 vCPUs (Intel Xeon).", "HSE06+SOC single point with band energies, 2 runs (6 atoms, 147 k-points): 2.3 min (bands at 3 k-points) and 4.5 min (bands at 2 k-points) on 16 vCPUs.", "r²SCAN single point, 2 runs (6 atoms): 6 s (75 k-points) and 11 s (243 k-points) on 4 vCPUs (Intel Xeon).", "r²SCAN single point with band energies, 2 runs (6 atoms, 147 k-points): 13 s (bands at 26 k-points) and 21 s (bands at 88 k-points) on 4 vCPUs (Intel Xeon).", "Together these used 2.2 vCPU-hours."]}}